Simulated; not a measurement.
{"formula": "Ce3Be2Si4", "space_group": "C2/m", "property": "magnetic ground state among collinear orders", "method": {"name": "r²SCAN", "program": "dft", "known_error": "On compounds of Ce, Yb and the actinides in our tests, it told rightly whether a magnet has a net moment or is an antiferromagnet in 29 of 41, and gave moments to 30 of 43 that have no magnetic order. Its competing phases and elements may have used any of our builds. Put on one zero, their energies agreed within 0.13 meV per atom in nine of ten, but about one magnetic run in fifty ended in another state."}, "notes": ["The moments are spins alone, and a site's is that within a sphere whose radius is about 0.4 of its atom's shortest bond.", "A label such as Ce1 counts that element's sites, in the structure's order.", "r²SCAN leaves the 4f electron of trivalent Ce at the Fermi level, which can make an insulator a metal. A partly filled 4f shell has several states in r²SCAN, and a calculation can end in one that is up to 0.1 eV per atom above the lowest.", "r²SCAN can give a metal moments that are too large, or that the real one lacks, and can choose the wrong order.", "The moment on Ce is the spin alone, without the orbital moment, which opposes the spin and is usually larger."], "caution": "Some of these results are doubtful; see the notes after them.", "values": {"magnetic_order": "antiferromagnetic", "kind_of_order_is_decided_in_this_method": false, "net_moment_μB_per_formula_unit": 0.0, "site_moments_μB": {"Ce1": [0.87, -0.87], "Ce2": [0.87, -0.87]}, "list_of_orders": [{"order": "the ground state's order (spins opposed in half of the Ce1–Ce2 pairs at 3.94 Å, all of the Ce1–Ce1 pairs at 3.96 Å, all of the Ce2–Ce2 pairs at 3.96 Å, half at 3.97 Å and none at 4.30 Å)", "energy_meV_per_magnetic_atom": -3.5}, {"order": "spins opposed in half of the Ce1–Ce2 pairs at 3.94 Å, all of the Ce1–Ce1 pairs at 3.96 Å, all of the Ce2–Ce2 pairs at 3.96 Å, half at 3.97 Å and all at 4.30 Å", "energy_meV_per_magnetic_atom": -3.4}, {"order": "parallel spins", "energy_meV_per_magnetic_atom": 0}, {"order": "spins opposed in all of the Ce1–Ce2 pairs at 3.94 Å, none of the Ce1–Ce1 pairs at 3.96 Å, none of the Ce2–Ce2 pairs at 3.96 Å, all at 3.97 Å and none at 4.30 Å", "energy_meV_per_magnetic_atom": 1.3}]}, "structure": {"cell": {"a": 11.028, "b": 3.957, "c": 8.083, "beta": 96.01}, "sites": [["Ce", "2a", 0, 0, 0], ["Ce", "4i", 0.335, 0, 0.3327], ["Be", "4i", 0.3903, 0, 0.7192], ["Si", "4i", 0.0606, 0, 0.3848], ["Si", "4i", 0.2834, 0, 0.9371]], "relaxed_in": "r²SCAN", "starting_structure": "a calculated one from the Alexandria database"}, "ground_state": {"method": "r²SCAN", "program": "dft", "energy_above_hull_meV_per_atom": 0}, "notes_on_the_results": {"notes": ["By their coarse meshes of k-points, the list's energies can be several meV off.", "The magnetic order is undecided, since the lowest states are too close to rank with confidence. One of them has a net moment of 2.7 μB per formula unit, and the values are for another. Spins are opposed in half of the Ce1–Ce2 pairs at 3.94 Å and in all of the Ce1–Ce1 pairs at 3.96 Å. The spins form alternating (1 1 −1) layers, 3.4 Å apart.", "This is the lowest state found from 14 collinear starts. The list's distances and energies, per Ce, are from rougher runs with fewer k-points, on the structure relaxed from parallel spins. With the full k-points, and relaxed only where that promised a gain, this state lies 3.9 meV per Ce below parallel spins. Relaxing this order promised next to no gain, so its structure is the one to which the parallel start relaxed. The list leaves out further states, from +0.5 up."]}}